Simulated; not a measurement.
{"formula": "CuGe2P3", "space_group": "Imm2", "property": "relaxed structure and formation energy", "method": {"name": "r²SCAN", "program": "dft", "known_error": "On compounds other than oxides and halides in our tests, it missed measured formation enthalpies by 0.06 eV per atom and volumes by 1.6% on average. Its competing phases and elements may have used any of our builds. Put on one zero, their energies agreed within 0.13 meV per atom in nine of ten, but about one magnetic run in fifty ended in another state."}, "notes": ["A learned potential took the relaxation's first steps, and DFT finished it. No distortion of lower symmetry was looked for, except any that an order of spins or orbitals brings, so the crystal may be unstable against one.", "The hull is built from a list of measured and predicted phases of these elements, in the same method. Most of those were relaxed by a learned potential and then loosely by DFT, which in a few left the potential's cell as it was.", "In our tests the cohesive energies of 22 transition metals missed by 0.4 eV per atom on average, and a compound carries its elements' errors in proportion.", "A label such as P1 counts that element's sites, in the structure's order.", "The formation energy is relative to fcc Cu, diamond Ge and black P (measured enthalpies usually start from red P or else from white P, which lies higher)."], "caution": "Some of these results are doubtful; see the notes after them.", "structure": {"cell": {"a": 3.784, "b": 11.306, "c": 5.366}, "sites": [["Cu", "2a", 0, 0, 0], ["Ge", "4d", 0, 0.3371, 0.0149], ["P", "2b", 0, 0.5, 0.2722], ["P", "4d", 0, 0.1613, 0.2476]], "relaxed_in": "r²SCAN", "before_relaxation": {"source": "a calculated one from the Alexandria database", "space_group": "Imm2", "cell": {"a": 3.83, "b": 11.42, "c": 5.419}, "sites": [["Cu", "2a", 0, 0, 0], ["Ge", "4d", 0, 0.337, 0.0173], ["P", "2b", 0, 0.5, 0.2753], ["P", "4d", 0, 0.1608, 0.2498]]}}, "values": {"formation_energy_eV_per_atom": -0.136, "energy_above_hull_meV_per_atom": 5, "cohesive_energy_eV_per_atom": 3.77, "band_gap_eV": 0.0, "states_at_fermi_level_per_eV_per_atom": 0.03, "unenhanced_sommerfeld_coefficient_mJ_per_K2_per_mol_of_atoms": 0.08, "density_g_per_cm3": 4.37, "volume_Å3_per_atom": 19.13, "magnetic_order": "none", "dimensions_of_bonding": 3, "is_polar": true, "nearest_neighbours_Å": {"Cu–P": 2.25, "Ge–P": 2.3}, "neighbours": {"Cu": "4 P (2 at 2.25 and 2 at 2.26 Å) [CuP₄ tetrahedron, angles 108 to 114°]", "Ge": "4 P (1 at 2.30, 1 at 2.35 and 2 at 2.37 Å) [GeP₄ tetrahedron]", "P1": "2 Cu at 2.25 Å and 2 Ge at 2.30 Å", "P2": "1 Cu at 2.26 Å and 3 Ge (1 at 2.35 and 2 at 2.37 Å)"}, "shortest_distances_of_other_pairs_Å": {"Ge–Ge": 3.68, "Cu–Ge": 3.71, "Cu–Cu": 3.78}, "lowest_mixture_of_other_formulas": [{"formula": "Cu2P7", "space_group": "C2/m", "share_of_atoms": 0.5, "formation_energy_eV_per_atom": -0.154, "structure_is_from": "the Materials Project"}, {"formula": "Ge", "share_of_atoms": 0.333}, {"formula": "CuP2", "space_group": "P2_1/c", "share_of_atoms": 0.167, "formation_energy_eV_per_atom": -0.169, "structure_is_from": "the Materials Project"}], "energy_above_that_mixture_meV_per_atom": -31}, "measured": ["Measured on CuGe2P3 (phase not stated): band gap 0.9 eV (298 K).", "Measured on CuGe2P3 (phase not stated): density 4.318 g/cm³."], "notes_on_the_results": {"notes": ["The states at the Fermi level are averaged over about 0.1 eV. Its bands overlap so little that this average may be what gives it most of them, so they and the Sommerfeld coefficient are only rough.", "Through its 4 P, Cu shares corners with 2 Cu (Cu–P–Cu 114°) and 10 Ge. Through its 4 P, Ge shares corners with 5 Cu and 7 Ge (Ge–P–Ge 106 to 108°).", "The crystal lies 5 meV per atom above another structure of this formula, one from Alexandria in space group Cc. That structure has a formation energy of −0.142 eV per atom and 19.2 Å³ per atom, and is listed with 12 atoms in its primitive cell. On its own mesh of k-points, that structure's gap is 0.3 eV in r²SCAN (a full calculation, which looks between those k-points, may find it up to 1 eV narrower, or closed).", "No moments survive from a start with parallel spins.", "It has no gap, as the valence and conduction bands overlap, by at least 0.12 eV.", "Its bands, in r²SCAN, touch or overlap only slightly, and that functional can close a real gap."]}, "run_times": {"relaxation_and_ground_state": ["The learned potential PET-MAD, first guess at the structure, which DFT may not use (6 atoms): 13 s on 4 vCPUs (AMD EPYC).", "r²SCAN single point, 4 runs (6 atoms): from 8 s (320 k-points, light settings) to 13 s (960 k-points) on 4 vCPUs (AMD EPYC), summing to 43 s.", "r²SCAN relaxation (6 atoms, 320 k-points, 5 steps): 13 s on 4 vCPUs (AMD EPYC).", "r²SCAN single point with band energies, 2 runs (6 atoms, 432 k-points): 10 s (bands at 307 k-points) and 21 s (bands at 1,009 k-points) on 16 vCPUs (AMD EPYC).", "r²SCAN single point with band energies (6 atoms, 432 k-points, bands at 33 k-points): 12 s on 4 vCPUs (AMD EPYC).", "Together these used 14 vCPU-minutes."]}}